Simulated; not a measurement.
{"subject": "A step of wet etching: the Si–N bond of Si(NHSiH₃)₂(OH)–NHSiH₃, attacked in water by H₂SO₄, with 3 further water molecules", "context": "The cluster is a free molecule that stands for one site of silicon nitride, with no lattice to hold it. The etchant is met in hot sulfuric acid. Clusters and etchants are crossed systematically, so this needn't be a workable etch, and one step's rate isn't a film's etch rate.", "cluster_smiles": "O[Si:1](N[SiH3])(N[SiH3])[NH:2][SiH3]", "etchant_smiles": "[OH:3]S(O)(=O)=O", "numbered_atoms": "1 is the centre, 2 leaves it, and 3 or an atom like it attacks. Protons on N, O, S and halogens are free to move, so the names are of the starting forms.", "total_charge": 0, "method": {"search": "A learned potential (OrbMol-v2), with a correction for the solvent that we fitted to DFT, searched at random for the complexes, intermediates and saddles, with protons passing directly or by way of the other molecules. It kept only paths on which the named etchant breaks the named bond, though a water may bind the centre too, and which leave the cluster's other bonds whole. So an attack by another of the molecules, on another bond or on a capping group may be faster. Most of that search ran on a quicker network that we taught to copy the potential, which then refined the lowest. All structures are closed shells, so no path by way of radicals, or of the solid's own electrons and holes, was searched.", "structures_and_vibrations": "B3LYP-D4 in PySCF, in a C-PCM continuum of water with SMD's radii (but at least 2 Å for metals), then converged the lowest candidates, followed each saddle downhill to both its ends by relaxations in short steps, and gave the vibrations, by differences of its forces. Its basis is def2-SVP on H to F, and def2-TZVP on heavier atoms without the main groups' f functions, with diffuse functions on N, chalcogens and halogens. Every structure, vibration and energy here is from DFT or beyond. ", "energies": "Final energies are single points by PySCF, in the def2-TZVPD basis with density fitting, in SMD's continuum of water at 25 °C, with SMD18's radii for Br and I and at least 2 Å for each metal. Elements past Kr have def2's scalar-relativistic core potentials, and there is no other relativity, no spin–orbit coupling and no counterpoise correction. The second continuum is C-PCM, with 1.2 times the van der Waals radii (1.32 Å for H, and at least 2.4 Å for metals) and no surface tensions. The values in a vacuum are on the same structures. There most ions with two or more negative charges don't bind their last electrons, which only the basis holds in. CCSD(T) is a composite estimate of its basis limit in a vacuum, with ωB97M-V's solvation energy added: Hartree–Fock in quadruple zeta, MP2's correlation extrapolated from triple and quadruple zeta (both by PySCF), and Psi4's DLPNO-CCSD(T) less its local MP2 in triple zeta, with its normal cut-offs, but for a tight one on pairs and looser ones on triples. The bases are jun-cc-pV(n+d)Z for H, B to F and Al to Cl, cc-pwCVnZ for the d block, and aug-cc-pwCVnZ less its highest diffuse shell for the heavier p block, with core potentials from Cu on. The d block's outer cores and the heavier p block's d shells are correlated, and other cores are frozen. On 14 small reactions of ours, the local approximation was 0.014 eV (0.6% of their mean size) from canonical CCSD(T) on average, and at most 0.04 eV (3%), and bound every complex a little too weakly.", "charges_and_bond_orders": "Charges, Wiberg's bond orders (both in intrinsic atomic orbitals) and frontier levels are ωB97M-V's in SMD. Atoms are numbered by their lines in that point's own structure, and angles are in degrees.", "free_energies": "A free energy adds to each method's energy the zero-point and thermal terms of a rigid rotor and harmonic oscillator, with Grimme's free-rotor entropy for soft modes, at 1 mol/L. Each state is the lowest arrangement that was found for it, with no symmetry number or entropy of conformers, so values are for one bond. Changes of conformer and of hydrogen bonds, the moves of protons away from an intermediate's centre or within the reactants' and products' complexes, and a metal's uptake of water are all taken to be fast.", "barriers_and_rates": "The barrier is the largest rise in free energy along the path, from the separate reactants, their complex, or any intermediate that is reached before that rise's top. B3LYP-D4, with estimated thermal terms, judges which minima off the path are so reached. But where such a minimum seemed deep enough to raise the barrier, and its way in lay within about 30 kJ/mol of that top, ωB97M-V at 25 °C settles it for all methods. Every method's barrier is along the path that is lowest by ωB97M-V, which needn't be its own lowest. Rates are Eyring's, with no tunnelling or recrossing. The continuum is that of pure water at 25 °C at every temperature, which is a rough stand-in for a hot or concentrated bath, and its own entropy is counted in the energy. Bringing molecules together costs a gas's entropy here, so a barrier from the separate reactants probably grows too fast with temperature, by roughly 15 kJ/mol in 100 K, and these rates give no reliable activation energy."}, "known_errors": "These calculations missed their check against measurements, in every method. On 31 measured rates of molecules in water, ωB97M-V's barriers are 13 kJ/mol (17%) off on average, which is over a hundredfold in rate. It orders 49 of 53 clearly different pairs of molecules' rates rightly, but its differences are about as far off as the measured ones are large. Against 19 etch rates of Si, Ge and their compounds, each taken as one site's barrier, it's 27 kJ/mol (30%) off, and orders only 16 of 21 clear pairs rightly, so it doesn't predict selectivities. Its 22 activation energies are 30 kJ/mol (51%) too low on average. No molecule tested an oxidation, fluoride's attack on Si, or any bond of Si or Ge but Si–O, and nothing tested HfO₂, ZrO₂, a low-k film or any III–V compound but AlN. For Si–N bonds, ωB97M-V's barriers are 38 kJ/mol (40%) too low on average against six etch rates of silicon nitride, and they wrongly make it faster than silica in dilute HF. In our own tests, three new searches in place of the one, with an earlier and less thorough way of following them up, moved 102 barriers by 4 kJ/mol (6%) on average, 13 of them by over 10, and by at most 26. Converging and vibrating the structures again in a triple-zeta basis on every atom moved 21 smaller cases' barriers by 1.2 kJ/mol (1.4%) on average, and by at most 4. The forces leave out the grid's response. Adding it, on a finer grid, moved 34 structures' free energies by 0.3 kJ/mol on average (0.4% of a typical barrier), and by at most 3.", "separate_reactants": {"about": "The zero of every level is the cluster alone at 1 mol/L, and the etchant together with its waters at 1 mol/L, each in the continuum. That leaves out the coming together of HSO₄⁻ and H₃O⁺ from a dilute bath, whose free energy is +21 kJ/mol by ωB97M-V at 1 mol/L, from three waters round each.", "cluster": {"centre": "Si2", "centre's_charge": 1.81, "centre's_neighbours": [{"atoms": "Si2–N7", "group": "NH(Si), which leaves", "length_ang": 1.717, "bond_order": 0.75, "charge": -1.2, "hydrogen_bonds_accepted": 0}, {"atoms": "Si2–O1", "group": "OH", "length_ang": 1.654, "bond_order": 0.74, "charge": -0.91, "hydrogen_bonds_accepted": 0, "angle_from_the_leaving_atom": 113}, {"atoms": "Si2–N3", "group": "NH(Si)", "length_ang": 1.715, "bond_order": 0.76, "charge": -1.2, "hydrogen_bonds_accepted": 0, "angle_from_the_leaving_atom": 108}, {"atoms": "Si2–N5", "group": "NH(Si)", "length_ang": 1.712, "bond_order": 0.77, "charge": -1.2, "hydrogen_bonds_accepted": 0, "angle_from_the_leaving_atom": 109}], "highest_filled_eV": -9.811, "lowest_empty_eV": 0.802}, "etchant_with_its_waters": {"molecules": "HSO₄⁻ + H₃O⁺ + 2 H₂O", "highest_filled_eV": -10.471, "imaginary_modes_counted_as_real_per_cm": ["7i"]}}, "mechanism": "associative: the centre takes a new group, and the bond breaks afterwards", "lowest_path_found": [{"point": "the reactants' complex", "molecules": "Si₄H₁₄N₃O⁺ + HSO₄⁻ + 3 H₂O", "free_energy_at_25_C_kJ_per_mol": {"ωB97M-V": 2.9, "PBE0-D3(BJ)": -2.5, "r²SCAN-D4": 0.8, "LC-ωPBE-D3(BJ)": 1.5, "ωB97M-V in C-PCM": -7.6}, "energy_without_thermal_terms_by_ωB97M-V_kJ_per_mol": -65.5, "centre": "Si2", "centre's_charge": 1.81, "centre's_neighbours": [{"atoms": "Si2–N7", "group": "NH₂(Si), which leaves", "length_ang": 1.831, "bond_order": 0.55, "charge": -0.97, "hydrogen_bonds_accepted": 0}, {"atoms": "Si2–O1", "group": "OH", "length_ang": 1.628, "bond_order": 0.79, "charge": -0.89, "hydrogen_bonds_accepted": 1, "angle_from_the_leaving_atom": 105}, {"atoms": "Si2–N3", "group": "NH(Si)", "length_ang": 1.695, "bond_order": 0.82, "charge": -1.19, "hydrogen_bonds_accepted": 0, "angle_from_the_leaving_atom": 104}, {"atoms": "Si2–N5", "group": "NH(Si)", "length_ang": 1.689, "bond_order": 0.84, "charge": -1.19, "hydrogen_bonds_accepted": 0, "angle_from_the_leaving_atom": 110}]}, {"point": "saddle 1", "what": "Between the two ends of its descents, Si2–O13 forms.", "unstable_mode_per_cm": "71i", "that_mode_mostly_changes": ["Si2–O13"], "free_energy_at_25_C_kJ_per_mol": {"ωB97M-V": 19.1, "PBE0-D3(BJ)": 25.1, "r²SCAN-D4": 24.3, "LC-ωPBE-D3(BJ)": 20.3, "ωB97M-V in C-PCM": 7.1}, "energy_without_thermal_terms_by_ωB97M-V_kJ_per_mol": -58.9, "centre": "Si2", "centre's_charge": 1.76, "centre's_neighbours": [{"atoms": "Si2–N7", "group": "NH(Si), which leaves", "length_ang": 1.708, "bond_order": 0.8, "charge": -1.18, "hydrogen_bonds_accepted": 0}, {"atoms": "Si2–O1", "group": "OH", "length_ang": 1.654, "bond_order": 0.72, "charge": -0.88, "hydrogen_bonds_accepted": 1, "angle_from_the_leaving_atom": 119}, {"atoms": "Si2–N3", "group": "NH(Si)", "length_ang": 1.707, "bond_order": 0.81, "charge": -1.18, "hydrogen_bonds_accepted": 0, "angle_from_the_leaving_atom": 119}, {"atoms": "Si2–N5", "group": "NH₂(Si)", "length_ang": 1.889, "bond_order": 0.52, "charge": -0.94, "hydrogen_bonds_accepted": 0, "angle_from_the_leaving_atom": 98}, {"atoms": "Si2–O13", "group": "O(S)", "length_ang": 2.279, "bond_order": 0.2, "charge": -0.94, "hydrogen_bonds_accepted": 0, "angle_from_the_leaving_atom": 84}]}, {"point": "intermediate 1", "what": "an adduct", "molecules": "Si₄H₁₄N₃SO₅⁻ + H₃O⁺ + 2 H₂O", "free_energy_at_25_C_kJ_per_mol": {"ωB97M-V": 12.9, "PBE0-D3(BJ)": 9.6, "r²SCAN-D4": 9.4, "LC-ωPBE-D3(BJ)": 7.5, "ωB97M-V in C-PCM": 12.2}, "energy_without_thermal_terms_by_ωB97M-V_kJ_per_mol": -74.7, "note": "It's the same molecule as intermediate 2, but for its conformer and any protons away from the centre, with a like group named as the one that leaves. So no saddle need be crossed between them.", "centre": "Si2", "centre's_charge": 1.74, "centre's_neighbours": [{"atoms": "Si2–N7", "group": "NH(Si), which leaves", "length_ang": 1.763, "bond_order": 0.7, "charge": -1.14, "hydrogen_bonds_accepted": 1}, {"atoms": "Si2–O1", "group": "OH", "length_ang": 1.67, "bond_order": 0.71, "charge": -0.88, "hydrogen_bonds_accepted": 1, "angle_from_the_leaving_atom": 118}, {"atoms": "Si2–N3", "group": "NH(Si)", "length_ang": 1.72, "bond_order": 0.79, "charge": -1.17, "hydrogen_bonds_accepted": 0, "angle_from_the_leaving_atom": 120}, {"atoms": "Si2–N5", "group": "NH₂(Si)", "length_ang": 2.022, "bond_order": 0.41, "charge": -0.93, "hydrogen_bonds_accepted": 0, "angle_from_the_leaving_atom": 90}, {"atoms": "Si2–O13", "group": "O(S)", "length_ang": 1.827, "bond_order": 0.47, "charge": -0.94, "hydrogen_bonds_accepted": 0, "angle_from_the_leaving_atom": 90}]}, {"point": "intermediate 2", "what": "an adduct", "molecules": "Si₄H₁₄N₃SO₅⁻ + H₃O⁺ + 2 H₂O", "free_energy_at_25_C_kJ_per_mol": {"ωB97M-V": 12.2, "PBE0-D3(BJ)": 9.1, "r²SCAN-D4": 8.8, "LC-ωPBE-D3(BJ)": 7.1, "ωB97M-V in C-PCM": 11.3}, "energy_without_thermal_terms_by_ωB97M-V_kJ_per_mol": -73.8, "note": "It's the same molecule as intermediate 1, but for its conformer and any protons away from the centre, with a like group named as the one that leaves. So no saddle need be crossed between them.", "centre": "Si2", "centre's_charge": 1.74, "centre's_neighbours": [{"atoms": "Si2–N7", "group": "NH₂(Si), which leaves", "length_ang": 2.024, "bond_order": 0.41, "charge": -0.93, "hydrogen_bonds_accepted": 0}, {"atoms": "Si2–O1", "group": "OH", "length_ang": 1.67, "bond_order": 0.71, "charge": -0.88, "hydrogen_bonds_accepted": 1, "angle_from_the_leaving_atom": 84}, {"atoms": "Si2–N3", "group": "NH(Si)", "length_ang": 1.763, "bond_order": 0.7, "charge": -1.14, "hydrogen_bonds_accepted": 1, "angle_from_the_leaving_atom": 90}, {"atoms": "Si2–N5", "group": "NH(Si)", "length_ang": 1.72, "bond_order": 0.79, "charge": -1.17, "hydrogen_bonds_accepted": 0, "angle_from_the_leaving_atom": 91}, {"atoms": "Si2–O11", "group": "O(S)", "length_ang": 1.827, "bond_order": 0.47, "charge": -0.94, "hydrogen_bonds_accepted": 0, "angle_from_the_leaving_atom": 179}]}, {"point": "saddle 2", "what": "Between the two ends of its descents, H36 moves from O16 to N3.", "unstable_mode_per_cm": "960i", "that_mode_mostly_changes": ["N3–H36", "O16–H36"], "free_energy_at_25_C_kJ_per_mol": {"ωB97M-V": 13.4, "PBE0-D3(BJ)": 8.2, "r²SCAN-D4": 7.3, "LC-ωPBE-D3(BJ)": 6.1, "ωB97M-V in C-PCM": 9.7}, "energy_without_thermal_terms_by_ωB97M-V_kJ_per_mol": -65.5, "centre": "Si2", "centre's_charge": 1.75, "centre's_neighbours": [{"atoms": "Si2–N7", "group": "NH₂(Si), which leaves", "length_ang": 2.017, "bond_order": 0.42, "charge": -0.93, "hydrogen_bonds_accepted": 0}, {"atoms": "Si2–O1", "group": "OH", "length_ang": 1.662, "bond_order": 0.73, "charge": -0.88, "hydrogen_bonds_accepted": 1, "angle_from_the_leaving_atom": 84}, {"atoms": "Si2–N3", "group": "NH(Si)", "length_ang": 1.802, "bond_order": 0.63, "charge": -1.06, "hydrogen_bonds_accepted": 1, "angle_from_the_leaving_atom": 90}, {"atoms": "Si2–N5", "group": "NH(Si)", "length_ang": 1.713, "bond_order": 0.81, "charge": -1.17, "hydrogen_bonds_accepted": 0, "angle_from_the_leaving_atom": 91}, {"atoms": "Si2–O11", "group": "O(S)", "length_ang": 1.813, "bond_order": 0.49, "charge": -0.94, "hydrogen_bonds_accepted": 0, "angle_from_the_leaving_atom": 179}], "other_changing_bonds": [{"atoms": "N3–H36", "length_ang": 1.313, "bond_order": 0.41}, {"atoms": "O16–H36", "length_ang": 1.211, "bond_order": 0.43}]}, {"point": "intermediate 3", "what": "an adduct", "molecules": "Si₄H₁₅N₃SO₅ + 3 H₂O", "free_energy_at_25_C_kJ_per_mol": {"ωB97M-V": -10.8, "PBE0-D3(BJ)": -9.2, "r²SCAN-D4": -6.4, "LC-ωPBE-D3(BJ)": -15.1, "ωB97M-V in C-PCM": -20.6}, "energy_without_thermal_terms_by_ωB97M-V_kJ_per_mol": -98.2, "centre": "Si2", "centre's_charge": 1.75, "centre's_neighbours": [{"atoms": "Si2–N7", "group": "NH₂(Si), which leaves", "length_ang": 1.971, "bond_order": 0.46, "charge": -0.94, "hydrogen_bonds_accepted": 0}, {"atoms": "Si2–O1", "group": "OH", "length_ang": 1.657, "bond_order": 0.74, "charge": -0.86, "hydrogen_bonds_accepted": 1, "angle_from_the_leaving_atom": 86}, {"atoms": "Si2–N3", "group": "NH(Si)", "length_ang": 1.709, "bond_order": 0.82, "charge": -1.16, "hydrogen_bonds_accepted": 0, "angle_from_the_leaving_atom": 92}, {"atoms": "Si2–N5", "group": "NH₂(Si)", "length_ang": 1.859, "bond_order": 0.54, "charge": -0.95, "hydrogen_bonds_accepted": 0, "angle_from_the_leaving_atom": 90}, {"atoms": "Si2–O13", "group": "O(S)", "length_ang": 1.797, "bond_order": 0.51, "charge": -0.94, "hydrogen_bonds_accepted": 0, "angle_from_the_leaving_atom": 179}]}, {"point": "saddle 3", "what": "Between the two ends of its descents, Si2–N7 breaks.", "unstable_mode_per_cm": "96i", "that_mode_mostly_changes": ["Si2–N7"], "free_energy_at_25_C_kJ_per_mol": {"ωB97M-V": 7.6, "PBE0-D3(BJ)": 14.4, "r²SCAN-D4": 11.6, "LC-ωPBE-D3(BJ)": 9.4, "ωB97M-V in C-PCM": 0.4}, "energy_without_thermal_terms_by_ωB97M-V_kJ_per_mol": -62.2, "centre": "Si2", "centre's_charge": 1.82, "centre's_neighbours": [{"atoms": "Si2–N7", "group": "NH₂(Si), which leaves", "length_ang": 2.639, "bond_order": 0.14, "charge": -0.98, "hydrogen_bonds_accepted": 0}, {"atoms": "Si2–O1", "group": "OH", "length_ang": 1.603, "bond_order": 0.86, "charge": -0.9, "hydrogen_bonds_accepted": 0, "angle_from_the_leaving_atom": 82}, {"atoms": "Si2–N3", "group": "NH₂(Si)", "length_ang": 1.869, "bond_order": 0.53, "charge": -0.95, "hydrogen_bonds_accepted": 0, "angle_from_the_leaving_atom": 173}, {"atoms": "Si2–N5", "group": "NH(Si)", "length_ang": 1.696, "bond_order": 0.8, "charge": -1.19, "hydrogen_bonds_accepted": 0, "angle_from_the_leaving_atom": 85}, {"atoms": "Si2–O9", "group": "O(S)", "length_ang": 1.66, "bond_order": 0.67, "charge": -0.94, "hydrogen_bonds_accepted": 0, "angle_from_the_leaving_atom": 78}]}, {"point": "the products' complex", "molecules": "Si₃H₉N₂SO₅⁻ + SiH₆N⁺ + 3 H₂O", "free_energy_at_25_C_kJ_per_mol": {"ωB97M-V": -43.2, "PBE0-D3(BJ)": -41.6, "r²SCAN-D4": -41.0, "LC-ωPBE-D3(BJ)": -41.1, "ωB97M-V in C-PCM": -58.4}, "energy_without_thermal_terms_by_ωB97M-V_kJ_per_mol": -108.8, "centre": "Si2", "centre's_charge": 1.84, "centre's_neighbours": [{"atoms": "Si2–N7", "group": "NH₃(Si), which leaves", "length_ang": 4.611, "bond_order": 0, "charge": -0.8, "hydrogen_bonds_accepted": 0}, {"atoms": "Si2–O1", "group": "OH", "length_ang": 1.625, "bond_order": 0.8, "charge": -0.92, "hydrogen_bonds_accepted": 0}, {"atoms": "Si2–N3", "group": "NH(Si)", "length_ang": 1.701, "bond_order": 0.79, "charge": -1.2, "hydrogen_bonds_accepted": 0}, {"atoms": "Si2–N5", "group": "NH(Si)", "length_ang": 1.699, "bond_order": 0.8, "charge": -1.21, "hydrogen_bonds_accepted": 0}, {"atoms": "Si2–O13", "group": "O(S)", "length_ang": 1.694, "bond_order": 0.6, "charge": -0.94, "hydrogen_bonds_accepted": 0}]}], "barrier": {"at_25_C_kJ_per_mol": {"ωB97M-V": 19.1, "PBE0-D3(BJ)": 27.6, "r²SCAN-D4": 24.3, "LC-ωPBE-D3(BJ)": 24.5, "ωB97M-V in C-PCM": 21.0}, "range_over_the_methods_kJ_per_mol": 8.5, "that_range_as_percent_of_ωB97M-V's_barrier": 45, "by_ωB97M-V_it_runs": "from the separate reactants to saddle 1", "its_parts_by_ωB97M-V_kJ_per_mol": {"energy_in_a_vacuum": -126.2, "the_continuum": 67.2, "zero_point_energy": 16.2, "thermal_enthalpy": -1.9, "minus_T_times_entropy": 63.6}, "the_same_rise_by_the_structures'_B3LYP-D4_kJ_per_mol": 20.7}, "rates": [{"celsius": 25, "barrier_by_ωB97M-V_kJ_per_mol": 19.1, "log10_of_the_rate_per_second_with_1_mol_per_L_of_etchant_with_its_parts_together": {"ωB97M-V": 9.5, "PBE0-D3(BJ)": 8.0, "r²SCAN-D4": 8.5, "LC-ωPBE-D3(BJ)": 8.5, "ωB97M-V in C-PCM": 9.1}}, {"celsius": 80, "barrier_by_ωB97M-V_kJ_per_mol": 30.8, "log10_of_the_rate_per_second_with_1_mol_per_L_of_etchant_with_its_parts_together": {"ωB97M-V": 8.3, "PBE0-D3(BJ)": 7.4, "r²SCAN-D4": 7.5, "LC-ωPBE-D3(BJ)": 8.1, "ωB97M-V in C-PCM": 9.4}}, {"celsius": 160, "barrier_by_ωB97M-V_kJ_per_mol": 47.8, "log10_of_the_rate_per_second_with_1_mol_per_L_of_etchant_with_its_parts_together": {"ωB97M-V": 7.2, "PBE0-D3(BJ)": 6.5, "r²SCAN-D4": 6.6, "LC-ωPBE-D3(BJ)": 7.0, "ωB97M-V in C-PCM": 7.9}}], "another_path": {"mechanism": "associative: the centre takes a new group, and the bond breaks afterwards", "points": ["the reactants' complex", {"point": "saddle 4", "what": "Between the two ends of its descents, Si2–O9 forms.", "unstable_mode_per_cm": "53i", "that_mode_mostly_changes": ["Si2–O9"], "free_energy_at_25_C_kJ_per_mol": {"ωB97M-V": 23.0, "PBE0-D3(BJ)": 28.1, "r²SCAN-D4": 26.9, "LC-ωPBE-D3(BJ)": 24.2, "ωB97M-V in C-PCM": 11.7}, "energy_without_thermal_terms_by_ωB97M-V_kJ_per_mol": -58.6, "centre": "Si2", "centre's_charge": 1.76, "centre's_neighbours": [{"atoms": "Si2–N7", "group": "NH₂(Si), which leaves", "length_ang": 1.869, "bond_order": 0.54, "charge": -0.94, "hydrogen_bonds_accepted": 0}, {"atoms": "Si2–O1", "group": "OH", "length_ang": 1.644, "bond_order": 0.75, "charge": -0.87, "hydrogen_bonds_accepted": 1, "angle_from_the_leaving_atom": 93}, {"atoms": "Si2–N3", "group": "NH(Si)", "length_ang": 1.702, "bond_order": 0.82, "charge": -1.18, "hydrogen_bonds_accepted": 0, "angle_from_the_leaving_atom": 101}, {"atoms": "Si2–N5", "group": "NH(Si)", "length_ang": 1.724, "bond_order": 0.77, "charge": -1.17, "hydrogen_bonds_accepted": 1, "angle_from_the_leaving_atom": 99}, {"atoms": "Si2–O9", "group": "O(S)", "length_ang": 2.38, "bond_order": 0.17, "charge": -0.96, "hydrogen_bonds_accepted": 0, "angle_from_the_leaving_atom": 178}]}, "intermediate 2", "saddle 2", "intermediate 3", "saddle 3", "the products' complex"], "barrier_at_25_C_kJ_per_mol": {"ωB97M-V": 23.0, "PBE0-D3(BJ)": 30.6, "r²SCAN-D4": 26.9, "LC-ωPBE-D3(BJ)": 24.5, "ωB97M-V in C-PCM": 21.0}}, "net_reaction": {"about": "That bond's reaction with the neutral reagent, between separate molecules in the continuum with no explicit water, each at 1 mol/L but for water, which is pure. The form of O=S(=O)(O)O[Si](O)(N[SiH3])N[SiH3] that is used has NH₂(Si)(Si) and O(S) in place of the named form's NH(Si)(Si) and OH(S), since none was found that is clearly lower by ωB97M-V. Against eight measured equilibria, ωB97M-V's net reactions are 28 kJ/mol (109%) too favourable for the four in which HF replaces a borate's OH, and 6 (47%) off on average for the rest.", "smiles": "O=S(=O)(O)O + O[Si](N[SiH3])(N[SiH3])N[SiH3] >> N[SiH3] + O=S(=O)(O)O[Si](O)(N[SiH3])N[SiH3]", "free_energy_at_25_C_kJ_per_mol": {"ωB97M-V": -54.1, "PBE0-D3(BJ)": -52.9, "r²SCAN-D4": -56.5, "LC-ωPBE-D3(BJ)": -54.6, "CCSD(T)": -55.3, "ωB97M-V in C-PCM": -48.5}, "energy_without_thermal_terms_by_ωB97M-V_kJ_per_mol": -62.9}, "other_saddles_or_held_points": {"about": "These are the structures' own B3LYP-D4 energies, with no thermal terms, above the reactants' complex. None is on the paths above.", "list": [{"between": ["intermediate 3", "intermediate 1"], "is_a_saddle": true, "energy_kJ_per_mol": 9.5, "changing_bonds_ang": ["N–H 1.35", "O–H 1.18"]}, {"between": ["the products' complex", "intermediate 2"], "is_a_saddle": true, "energy_kJ_per_mol": 22.8, "changing_bonds_ang": ["Si–N 3.04"]}]}, "starts_in_the_search": 10083, "series": ["Si(OH)–NHSiH₃, with NHSiH₃ or OSiH₃ on the centre, in which what changes is the number of OSiH₃ groups on the centre", "Si(OH)–NHSiH₃, with OH or NHSiH₃ on the centre, in which what changes is the number of NHSiH₃ groups on the centre", "Si(NHSiH₃)₂(OH)–NHSiH₃ with each etchant"], "structures_ang": {"the separate cluster": ["O -1.642 1.956 1.097", "Si -0.668 0.777 0.466", "N 0.678 0.468 1.483", "Si 1.317 -1.089 1.892", "N -0.124 1.355 -1.051", "Si 1.510 1.366 -1.620", "N -1.495 -0.709 0.227", "Si -1.572 -1.609 -1.249", "H -2.091 1.777 1.937", "H 1.152 1.270 1.901", "H 2.598 -0.873 2.610", "H 1.571 -1.911 0.683", "H 0.411 -1.870 2.775", "H -0.816 1.770 -1.677", "H 2.138 0.027 -1.495", "H 1.485 1.760 -3.050", "H 2.373 2.328 -0.883", "H -2.014 -1.101 1.014", "H -2.256 -2.893 -0.956", "H -2.333 -0.905 -2.315", "H -0.219 -1.894 -1.790"], "the reactants' complex": ["O 0.989 1.446 -0.572", "Si 0.035 1.140 0.711", "N -1.314 2.130 0.979", "Si -1.518 3.405 2.151", "N 1.054 1.062 2.056", "Si 2.796 1.035 2.096", "N -0.694 -0.506 0.372", "Si -2.050 -1.061 1.457", "O 0.697 -0.802 -3.741", "S -0.623 0.004 -3.434", "O -1.330 -0.737 -2.371", "O -1.342 0.029 -4.690", "O -0.214 1.333 -2.958", "O 2.312 -0.861 -1.750", "O 1.102 -2.630 -0.074", "O -0.814 -3.431 -1.807", "H 0.575 1.500 -1.474", "H -2.066 2.070 0.288", "H -0.658 4.581 1.863", "H -1.173 2.904 3.502", "H -2.939 3.818 2.106", "H 0.605 0.971 2.969", "H 3.191 0.819 3.507", "H 3.371 2.314 1.611", "H 3.334 -0.059 1.251", "H 0.064 -1.232 0.379", "H -1.682 -0.661 2.829", "H -3.274 -0.394 0.982", "H -2.120 -2.527 1.308", "H 1.341 -0.832 -2.930", "H -1.019 -0.537 -0.626", "H 2.160 -0.024 -1.271", "H 1.987 -1.556 -1.125", "H 1.467 -3.296 0.527", "H 0.434 -3.088 -0.648", "H -1.070 -2.518 -2.067", "H -1.611 -3.810 -1.406"], "saddle 1": ["O 0.758 0.928 -0.648", "Si -0.631 0.046 -0.487", "N -2.116 0.823 -0.810", "Si -2.974 2.107 -0.022", "N -0.359 -0.784 -2.162", "Si 0.218 0.271 -3.527", "N -0.612 -1.361 0.481", "Si -1.446 -1.713 1.958", "O 0.739 1.148 3.345", "S -0.024 2.026 2.296", "O -0.788 2.963 3.086", "O 0.980 2.632 1.415", "O -0.888 1.110 1.512", "O 1.707 -2.654 -1.609", "O 2.389 -0.602 2.509", "O 2.946 -0.644 -0.160", "H 1.385 0.451 2.929", "H -2.600 0.478 -1.640", "H -4.064 2.477 -0.965", "H -2.137 3.309 0.195", "H -3.613 1.728 1.261", "H 0.365 -1.536 -2.028", "H -0.157 -0.430 -4.773", "H 1.681 0.378 -3.398", "H -0.464 1.574 -3.428", "H -1.208 -1.296 -2.435", "H -1.639 -3.187 1.989", "H -0.703 -1.343 3.186", "H -2.775 -1.060 1.995", "H 2.267 0.013 -0.444", "H -0.126 -2.162 0.079", "H 0.931 1.650 0.002", "H 2.203 -2.925 -2.396", "H 2.033 -1.482 2.709", "H 2.300 -2.030 -1.129", "H 3.803 -0.278 -0.429", "H 2.621 -0.626 1.545"], "intermediate 1": ["O 0.904 0.925 -0.675", "Si -0.617 0.350 -0.293", "N -2.013 1.355 -0.350", "Si -2.633 2.402 0.882", "N -0.761 -0.014 -2.277", "Si -0.224 1.324 -3.373", "N -0.789 -1.372 0.041", "Si -1.574 -1.970 1.498", "O 1.191 -0.042 3.131", "S 0.646 1.163 2.490", "O -0.013 2.035 3.450", "O 1.668 1.858 1.686", "O -0.455 0.693 1.495", "O 1.712 -2.445 -0.077", "O 2.771 -0.773 -1.701", "O 2.822 -1.907 2.130", "H 2.620 -0.933 -2.645", "H -2.571 1.356 -1.201", "H -3.799 3.096 0.271", "H -1.656 3.437 1.300", "H -3.112 1.698 2.096", "H -0.183 -0.840 -2.483", "H 1.223 1.160 -3.598", "H -0.558 2.615 -2.747", "H -0.967 1.163 -4.643", "H -1.718 -0.310 -2.506", "H -0.620 -2.095 2.618", "H -2.724 -1.135 1.917", "H -2.078 -3.324 1.153", "H 2.192 -2.247 0.827", "H -1.118 -1.911 -0.764", "H 1.370 1.361 0.079", "H 0.770 -2.053 0.003", "H 2.139 -0.055 -1.446", "H 2.184 -1.868 -0.785", "H 3.705 -1.527 1.998", "H 2.265 -1.171 2.498"], "intermediate 2": ["O 1.364 0.057 -0.518", "Si 0.151 0.605 0.491", "N -1.511 0.515 -0.091", "Si -2.791 -0.232 0.858", "N 0.486 1.365 1.997", "Si 0.780 0.622 3.534", "N 0.405 2.359 -0.486", "Si 2.116 2.922 -0.681", "O 1.694 -2.401 0.417", "S 0.463 -2.458 1.227", "O -0.051 -0.994 1.353", "O 0.694 -2.929 2.583", "O -0.591 -3.228 0.552", "O 0.912 0.050 -3.212", "O -1.287 -3.199 -2.029", "O -1.431 -0.722 -2.515", "H 1.672 -0.858 -0.311", "H -1.854 1.394 -0.483", "H -2.643 0.002 2.313", "H -2.888 -1.682 0.598", "H -4.050 0.413 0.406", "H 0.529 2.381 2.024", "H 1.120 1.734 4.461", "H 1.930 -0.315 3.506", "H -0.389 -0.095 4.097", "H -0.167 3.088 -0.041", "H 2.887 2.515 0.508", "H 2.641 2.331 -1.924", "H 2.075 4.398 -0.784", "H 1.242 0.060 -2.279", "H -0.003 2.254 -1.424", "H -0.522 -0.438 -2.901", "H 1.445 -0.617 -3.672", "H -0.976 -3.238 -1.085", "H -0.593 -3.629 -2.552", "H -1.482 -0.280 -1.593", "H -1.375 -1.749 -2.347"], "saddle 2": ["O 1.407 0.050 -0.547", "Si 0.200 0.585 0.462", "N -1.482 0.478 -0.173", "Si -2.758 -0.264 0.842", "N 0.437 1.353 1.975", "Si 0.678 0.631 3.534", "N 0.443 2.338 -0.506", "Si 2.158 2.913 -0.658", "O 1.698 -2.425 0.311", "S 0.521 -2.475 1.197", "O -0.020 -1.012 1.293", "O 0.848 -2.881 2.554", "O -0.558 -3.286 0.623", "O 0.923 0.110 -3.270", "O -1.369 -3.246 -1.957", "O -1.473 -0.668 -2.421", "H 1.699 -0.877 -0.369", "H -1.827 1.397 -0.474", "H -2.555 0.045 2.271", "H -2.806 -1.715 0.602", "H -4.022 0.359 0.379", "H 0.466 2.371 1.996", "H 0.919 1.764 4.466", "H 1.865 -0.256 3.571", "H -0.493 -0.130 4.031", "H -0.144 3.065 -0.077", "H 2.902 2.489 0.541", "H 2.709 2.343 -1.899", "H 2.106 4.390 -0.738", "H 1.268 0.085 -2.348", "H 0.062 2.232 -1.456", "H -0.610 -0.410 -2.859", "H 1.438 -0.551 -3.758", "H -1.026 -3.291 -1.030", "H -0.707 -3.701 -2.499", "H -1.466 -0.144 -1.329", "H -1.429 -1.668 -2.282"], "intermediate 3": ["O 1.313 -0.440 0.828", "Si 0.513 0.515 -0.264", "N 1.050 1.869 -1.157", "Si 1.844 1.865 -2.710", "N -1.273 0.044 -0.477", "Si -2.244 1.112 -1.590", "N 0.021 1.647 1.273", "Si 1.358 1.994 2.452", "O -0.435 -2.490 -1.587", "S 0.952 -2.055 -1.856", "O 1.882 -2.566 -0.842", "O 1.371 -2.304 -3.220", "O 0.933 -0.501 -1.686", "O -1.108 -3.813 0.749", "O -2.094 -0.067 2.228", "O -0.278 -2.005 2.652", "H -1.755 -0.031 0.451", "H 0.976 2.795 -0.740", "H 2.187 3.287 -2.973", "H 0.973 1.392 -3.811", "H 3.100 1.079 -2.718", "H -1.282 -0.924 -0.859", "H -2.196 2.466 -1.008", "H -1.609 1.036 -2.916", "H -3.613 0.560 -1.593", "H -0.747 1.190 1.800", "H 2.616 2.136 1.696", "H 1.005 3.266 3.118", "H 1.392 0.886 3.422", "H -2.979 -0.161 2.608", "H 0.365 -1.463 2.153", "H -0.653 -4.668 0.763", "H -0.837 -3.393 -0.099", "H -1.560 -0.855 2.515", "H -0.393 2.529 0.947", "H 1.753 -1.230 0.444", "H -0.547 -2.704 2.006"], "saddle 3": ["O 1.641 -1.003 -0.109", "Si 0.277 -0.375 0.453", "N 1.011 0.375 2.000", "Si 1.304 -0.745 3.406", "N -0.920 -1.383 1.107", "Si -2.334 -0.984 2.043", "N -0.626 -1.214 -1.881", "Si -2.368 -1.164 -2.014", "O -0.374 1.014 -0.180", "S 0.286 2.344 -0.793", "O -0.415 3.419 -0.103", "O 1.703 2.260 -0.484", "O -0.016 2.283 -2.218", "O 2.422 -1.407 -2.573", "O 1.561 0.780 -3.945", "O -0.415 2.741 2.656", "H 1.873 -1.185 -1.069", "H 0.431 1.193 2.320", "H 2.297 -0.073 4.267", "H 1.817 -2.015 2.863", "H 0.011 -0.905 4.094", "H -0.921 -2.331 0.722", "H -2.527 -1.991 3.112", "H -3.563 -0.942 1.213", "H -2.102 0.353 2.633", "H -0.225 -2.141 -2.039", "H -2.852 -1.278 -3.417", "H -2.861 0.116 -1.460", "H -2.908 -2.303 -1.237", "H -1.318 2.523 2.937", "H 1.902 0.812 1.723", "H 3.391 -1.414 -2.566", "H 2.168 -0.603 -3.096", "H 1.033 1.350 -3.342", "H 2.276 1.350 -4.268", "H -0.143 -0.568 -2.507", "H -0.516 3.110 1.753"], "the products' complex": ["O 1.325 -0.657 -2.067", "Si 0.008 -1.231 -1.307", "N -0.577 -2.671 -1.998", "Si -2.141 -2.971 -2.687", "N 0.261 -1.395 0.364", "Si -0.453 -2.599 1.384", "N 0.103 1.960 2.020", "Si -1.194 1.348 3.146", "O -2.573 0.748 0.177", "S -1.824 1.122 -1.010", "O -2.609 1.753 -2.053", "O -0.608 1.881 -0.661", "O -1.305 -0.223 -1.668", "O 2.372 0.387 1.706", "O 3.006 1.063 -0.859", "O 1.564 3.164 -1.736", "H 3.916 1.069 -1.192", "H 0.068 -3.462 -2.016", "H -3.232 -2.666 -1.728", "H -2.386 -2.174 -3.916", "H -2.192 -4.412 -3.036", "H -0.202 1.963 1.016", "H -0.025 -3.977 1.025", "H -1.936 -2.565 1.308", "H -0.025 -2.323 2.776", "H 0.963 -0.801 0.815", "H -2.371 2.209 2.939", "H -1.429 -0.061 2.805", "H -0.627 1.502 4.501", "H 1.634 4.009 -1.265", "H 0.383 2.924 2.244", "H 1.970 -0.059 -1.607", "H 3.119 0.401 2.322", "H 2.730 0.667 0.828", "H 0.983 1.380 2.033", "H 2.594 1.917 -1.159", "H 0.708 2.779 -1.444"], "saddle 4": ["O -0.994 0.472 -0.730", "Si 0.574 0.346 -0.254", "N 1.479 1.784 -0.153", "Si 1.278 3.246 0.760", "N 1.018 -0.989 0.743", "Si 1.789 -0.906 2.314", "N 1.138 -0.312 -1.910", "Si 0.482 0.521 -3.396", "O -0.230 1.145 1.839", "S -1.611 1.354 2.330", "O -1.704 2.370 3.353", "O -2.040 0.019 3.044", "O -2.516 1.550 1.191", "O 0.077 -2.920 -1.999", "O -2.339 -1.910 -1.111", "O -1.592 -2.011 1.560", "H -1.981 -0.993 -1.124", "H 2.296 1.810 -0.766", "H 1.704 3.155 2.177", "H 2.164 4.240 0.096", "H -0.111 3.758 0.702", "H 2.166 -0.342 -1.943", "H 2.524 0.364 2.505", "H 0.825 -1.085 3.423", "H 2.753 -2.035 2.356", "H 1.311 -1.814 0.215", "H 0.423 1.967 -3.120", "H -0.841 -0.068 -3.659", "H 1.437 0.217 -4.481", "H -0.675 -1.801 1.268", "H 0.839 -1.322 -1.976", "H -1.643 0.924 -0.135", "H 0.038 -3.299 -2.890", "H -3.173 -1.884 -1.603", "H -0.855 -2.697 -1.770", "H -2.091 -2.050 0.714", "H -1.919 -0.805 2.428"]}, "run_times": ["search by a learned potential (OrbMol-v2) plus a model of solvation (37 atoms): 1,110 s on 32 vCPUs (AMD EPYC).", "convergence of saddles, with the descents to their ends, by B3LYP-D4 in C-PCM water, in PySCF, 6 runs (37 atoms): 859 to 1,501 s each on 16 vCPUs (AMD EPYC, Intel Xeon).", "relaxation of the lowest candidates by B3LYP-D4 in C-PCM water, in PySCF, 7 runs (37 atoms): 102 to 1,256 s each on 16 vCPUs (AMD EPYC, Intel Xeon).", "vibrations by B3LYP-D4 in C-PCM water, in PySCF, 18 runs (37 atoms): 844 to 1,866 s each on 32 vCPUs (AMD EPYC, Intel Xeon).", "def2-TZVPD single points in PySCF, in four functionals in SMD water, and in ωB97M-V also in C-PCM and a vacuum, 12 runs (37 atoms): 1,436 to 2,220 s each on 8 vCPUs (AMD EPYC, Intel Xeon).", "search by a learned potential (OrbMol-v2) plus a model of solvation, 7 runs (16 to 21 atoms): 116 to 413 s each on 16 vCPUs (AMD EPYC, Intel Xeon).", "relaxation of the lowest candidates by B3LYP-D4 in C-PCM water, in PySCF, 2 runs (21 atoms): 268 to 478 s each on 8 vCPUs (AMD EPYC, Intel Xeon).", "vibrations by B3LYP-D4 in C-PCM water, in PySCF, 4 runs (16 to 21 atoms): 167 to 590 s each on 16 vCPUs (AMD EPYC, Intel Xeon).", "relaxation of the lowest candidates by B3LYP-D4 in C-PCM water, in PySCF, 4 runs (7 to 16 atoms): 19 to 240 s each on 4 vCPUs (AMD EPYC).", "def2-TZVPD single points in PySCF, in four functionals in SMD water, and in ωB97M-V also in C-PCM and a vacuum, 6 runs (7 to 21 atoms): 45 to 796 s each on 4 vCPUs (AMD EPYC, Intel Xeon).", "search by a learned potential (OrbMol-v2) plus a model of solvation, 2 runs (7 atoms): 22 to 141 s each on 4 vCPUs (AMD EPYC).", "vibrations by B3LYP-D4 in C-PCM water, in PySCF, 2 runs (7 atoms): 32 to 86 s each on 4 vCPUs (AMD EPYC)."]}